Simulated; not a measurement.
{"formula": "Fr2SnAs2S6", "space_group": "P-3m1", "property": "refractive index and optical absorption", "method": {"name": "r²SCAN+rVV10 by independent particles, moved to HSE06's gap, without excitons, local fields, phonons or spin–orbit coupling", "program": "dft", "known_error": "In our tests on 54 crystals with direct gaps over 1.2 eV, it missed the refractive index measured below the gap by 3% on average, while Abbe numbers were about a quarter too high, and absorption near the edge was often only half the measured."}, "notes": ["Local fields, which are strong in a molecule or a molecular ion, would lower the index most along its bonds, and can halve the birefringence.", "The onsets share the error of HSE06's gap. In our tests on 150 semiconductors to which it gave 1 to 4 eV, HSE06 missed the measured gap by 0.3 eV on average, and was up to about 1 eV too narrow in ionic ones.", "The remaining notes are on the crystal's structure and ground state.", "Nearly all the compounds of Fr from which the hull is built are copies of like elements' compounds, so a missing competing phase is likelier than usual."], "caution": "The crystal's structure or ground state is in some doubt; see the notes after the results.", "structure": {"cell": {"a": 6.795, "c": 7.975}, "sites": [["Fr", "2d", "1/3", "2/3", 0.3933], ["Sn", "1a", 0, 0, 0], ["As", "2d", "1/3", "2/3", 0.932], ["S", "6i", 0.1677, 0.8323, 0.7912]], "relaxed_in": "r²SCAN+rVV10", "starting_structure": "a guess, made by putting other elements into another crystal's structure, with its cell estimated from like compounds, by learned potentials and a fit to DFT's volumes"}, "values": {"refractive_index_at_long_wavelengths": 2.38, "electronic_permittivity": 5.69, "refractive_index_at_589_nm": 2.81, "refractive_index_at_589_nm_by_polarisation": {"across c": 3.03, "along c": 2.3}, "birefringence_at_long_wavelengths": 0.297, "birefringence_at_589_nm": 0.734, "abbe_number": null, "onset_of_direct_absorption_at_1_per_μm_eV": 2.02, "onset_above_band_gap_eV": 0.83, "onset_of_direct_absorption_at_10_per_μm_eV": 3.2, "direct_absorption_at_589_nm_per_μm": 3.7, "efficiency_of_an_ideal_solar_cell_0.5_μm_thick_by_direct_absorption_percent": 12.1}, "ground_state": {"method": "r²SCAN+rVV10", "program": "dft", "energy_above_hull_meV_per_atom": 0, "magnetic_order": "none"}, "notes_on_the_results": {"notes": ["Every transition is moved up by 0.60 eV, which makes the least direct gap 1.20 eV, as in HSE06. That is also its band gap.", "The transition across r²SCAN+rVV10's least direct gap, at Γ, is forbidden or nearly so: its Kane energy 2|p|²/m is under 0.01 eV. The first transition at that point whose mean Kane energy is 1 eV or more lies 0.89 eV higher.", "Direct absorption that is under 1 per μm, but can still matter in a thick piece, begins at the least direct gap of 1.20 eV.", "Some polarisation reaches 1 per μm at 2.01 eV, and at 2.55 eV all of them do, a spread of 0.53 eV. By axis, it is first reached at 2.01 eV across c and 2.55 eV along c.", "Up to 8 eV, the mean ε₂, smoothed by 0.1 eV, has peaks of 4.2 at 3.8 eV, 4.0 at 4.3 eV, 5.8 at 5.6 eV and 9.3 at 7.3 eV.", "Light of 589 nm lies above the direct gap, so the index there is the real part of a complex one, which we haven't tested and which can change fast with the wavelength. The mean index doesn't rise from 656 nm to 486, where it is 2.62 and 2.58, so it has no Abbe number.", "Sunlight (AM1.5G) offers 40.1 mA/cm² above the band gap of 1.20 eV, of which a film 500 nm thick on a mirror, with no reflection at its front, absorbs 15.0. With only the radiative loss of a perfect absorber with that gap, a film's efficiency would be 12.1%.", "The remaining notes are on the crystal's structure and ground state.", "At its size, the gap in r²SCAN+rVV10 is typically 20 to 40% too narrow, by our tests, and can be under half the real one."]}, "run_times": {"this_property": ["HSE06 single point (11 atoms, 4×4×4 k-mesh): 19 s on 16 vCPUs (Intel Xeon).", "r²SCAN+rVV10 single point with independent-particle optics, 2 runs (11 atoms, 135 k-points): 47 s (1 k-point for the optics, 18 empty bands) and 14 min (57 empty bands, k·p interpolation between the k-points) on 4 vCPUs (Intel Xeon).", "Together these used 66 vCPU-minutes."]}}